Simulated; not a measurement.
{"formula": "RbTl2UCl6", "space_group": "R3", "property": "Bader charges", "method": {"name": "r²SCAN+U (U = 1 eV on uranium), with Bader's analysis of the density", "program": "our DFT code", "known_error": "In our tests on over 100 crystals, our DFT code's and VASP's mean charges of an element differed by 0.01 e in the median, and by about 0.3 e at most, in perchlorates, where our DFT code's match a calculation with all the electrons."}, "notes": ["A Bader charge is not an oxidation state: in a salt it's usually smaller, and in an alloy it also counts how the atoms share the space.", "Our own script averages the atoms' charges, and gives any maximum of the density on a bond between two like atoms of a non-metal or metalloid to those atoms.", "The values leave out spin–orbit coupling.", "The remaining notes are on the crystal's structure and ground state.", "The ground state's moments on uranium are the spins alone, without the orbital moments that spin–orbit coupling brings. The real moments on uranium, and their order, may be quite different, or they may vanish.", "In our tests on UO₂, CeO₂ and CeF₃, the gap in r²SCAN+U was about 1 to 3 eV too narrow (against the measured gaps in Chen and Kaltsoyannis, J. Phys. Chem. C 126, 11426, 2022; Lukens et al., Chemical Science, 2023; and Itoh et al., Journal of Luminescence, 2009).", "With spin–orbit coupling a gap in r²SCAN+U is usually too narrow, so it needn't be nearer the real one than the gap without.", "r²SCAN+U can choose the wrong magnetic order, or give one to a crystal that really has none."], "caution": "The crystal's structure or ground state is in some doubt; see the notes after the results.", "structure": {"cell": {"a": 7.968, "c": 19.894}, "sites": [["Rb", "3a", 0, 0, 0], ["Tl", "3a", 0, 0, 0.212], ["Tl", "3a", 0, 0, 0.7219], ["U", "3a", 0, 0, 0.5104], ["Cl", "9b", 0.0047, 0.7348, 0.6006], ["Cl", "9b", 0.0614, 0.3439, 0.1068]], "relaxed_in": "r²SCAN+U (U = 1 eV on uranium)", "starting_structure": "a calculated one from the Alexandria database"}, "values": {"mean_charges_e": {"Rb": 0.88, "Tl": 0.77, "U": 2.14, "Cl": -0.76}, "mean_basin_volumes_Å3": {"Rb": 28.4, "Tl": 34.2, "U": 22.2, "Cl": 36.5}}, "ground_state": {"method": "r²SCAN+U", "program": "our DFT code", "energy_above_hull_meV_per_atom": 42, "magnetic_order": "ferromagnetic", "kind_of_order_is_decided_in_this_method": false}, "notes_on_the_results": {"notes": ["The basins leave out 7% of the cell, where the density is under 0.001 electrons per bohr³.", "The remaining notes are on the crystal's structure and ground state.", "The magnetic order is undecided, since the lowest states are too close to rank with confidence. The spins lie 8.0 Å or more apart and hardly couple, so they would be paramagnetic at all but the lowest temperatures."]}, "run_times": {"this_property": ["Our DFT code, r²SCAN+U single point with Bader charges (10 atoms, 128 k-points, spin-polarised): 42 s on 16 vCPUs (Intel Xeon)."]}}